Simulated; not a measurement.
{"formula": "Co2MnAl", "space_group": "P4/mmm", "property": "electric field gradients and quadrupole couplings", "method": {"name": "r²SCAN", "program": "dft", "known_error": "In our tests on 74 crystals, none a known magnet or with a U, 83 quadrupole couplings lay typically 10% from the measured ones, but small ones can be far off, and in four salts with nearly degenerate d orbitals Fe's Mössbauer splittings were mostly 1.6 to 3 times too large."}, "notes": ["The gradients are for atoms at rest. Vzz is the tensor's principal value of largest size. A coupling is the size of eQVzz/h, for the isotope's tabulated quadrupole moment Q (Stone, IAEA, INDC(NDS)-0833, 2021).", "The gradients are those of the magnetic state, whose order, uneven filling of the orbitals or slight distortion can give a site a gradient or an asymmetry that the structure's symmetry forbids. Where it makes a site's atoms differ, the largest is given. An NQR line leaves out the hyperfine field of that order, which would split it.", "The remaining notes are on the crystal's structure and ground state.", "r²SCAN puts the magnetic metals Cr, Fe and Co too low in energy beside many of their compounds, so one that has been made can seem unstable, most of all where that element is among its competing phases.", "r²SCAN can give a metal moments that are too large, or that the real one lacks, and can choose the wrong order."], "caution": "Some of these results are doubtful; see the notes after them.", "structure": {"cell": {"a": 3.991, "c": 2.851}, "sites": [["Co", "2e", 0, 0.5, 0.5], ["Mn", "1a", 0, 0, 0], ["Al", "1c", 0.5, 0.5, 0]], "relaxed_in": "r²SCAN", "starting_structure": "a calculated one from the Open Quantum Materials Database"}, "values": {"sites": {"Co": {"Vzz_1e21_V_per_m2": -1.98, "asymmetry": 0.26, "isotope": "59Co", "quadrupole_coupling_size_MHz": 20.1, "highest_NQR_line_MHz": 4.28}, "Mn": {"Vzz_1e21_V_per_m2": -0.56, "asymmetry": 0.0, "isotope": "55Mn", "quadrupole_coupling_size_MHz": 4.48, "highest_NQR_line_MHz": 1.34}, "Al": {"Vzz_1e21_V_per_m2": 0.69, "asymmetry": 0.0, "Vzz_axis": "along c", "isotope": "27Al", "quadrupole_coupling_size_MHz": 2.43, "highest_NQR_line_MHz": 0.729}}}, "ground_state": {"method": "r²SCAN", "program": "dft", "energy_above_hull_meV_per_atom": 28, "magnetic_order": "ferromagnetic"}, "notes_on_the_results": {"notes": ["By Löwdin's projections, Al's p orbital along the axis of Vzz holds 0.78 electrons, and the two across it 0.93 each on average. These counts move charge from anions to cations, so they compare only between sites with like neighbours, and to about 0.03 electron. In our tests an imbalance of under 0.2 electron followed the gradient poorly.", "At Co and Mn, a coarser mesh of k-points may change the gradient by up to a quarter, or by 0.04 × 10²¹ V/m² where it is small.", "The remaining notes are on the crystal's structure and ground state.", "Another structure of this formula, one from the Materials Project in space group Fm-3m, lies 20 meV per atom below the crystal."]}, "run_times": {"this_property": ["r²SCAN single point with electric field gradients, 2 runs (4 atoms, spin-polarised): 30 s (8,550 k-points) and 78 s (21,168 k-points) on 16 vCPUs (AMD EPYC).", "r²SCAN single point (4 atoms, 4,608 k-points, spin-polarised): 78 s on 4 vCPUs (AMD EPYC).", "Together these used 34 vCPU-minutes."]}}